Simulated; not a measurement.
{"formula": "Ag3BiS3", "space_group": "R-3", "property": "electric field gradients and quadrupole couplings", "method": {"name": "r²SCAN", "program": "dft", "known_error": "In our tests on 74 crystals, 83 quadrupole couplings of various elements lay typically 10% from the measured ones, and within 25% four times in five, though small ones can be far off."}, "notes": ["The gradients are for atoms at rest. Vzz is the tensor's principal value of largest size. A coupling is the size of eQVzz/h, for the isotope's tabulated quadrupole moment Q (Stone, IAEA, INDC(NDS)-0833, 2021, and for Bi arXiv:2503.19488). The gradients are calculated with harder PAW data than usual, which can change the gradients at elements other than Bi by about a tenth.", "Spin–orbit coupling is left out, which can move the gradients at and beside Bi. In our tests it moved some heavy elements' by next to nothing, and Bi's in Bi₂Se₃ by over half.", "The remaining notes are on the crystal's structure and ground state.", "r²SCAN puts Cu's and Ag's filled d levels too high, so such a compound's gap is typically 0.6 to 1.1 eV too narrow, and can close.", "With spin–orbit coupling a gap in r²SCAN is usually too narrow, so it needn't be nearer the real one than the gap without."], "caution": "Some of these results are doubtful; see the notes after them.", "values": {"sites": {"Ag": {"Vzz_1e21_V_per_m2": -1.79, "asymmetry": 0.86}, "Bi": {"Vzz_1e21_V_per_m2": -3.3, "asymmetry": 0.0, "Vzz_axis": "along c", "isotope": "209Bi", "quadrupole_coupling_size_MHz": 33.6, "highest_NQR_line_MHz": 5.61}, "S": {"Vzz_1e21_V_per_m2": -5.06, "asymmetry": 0.55, "isotope": "33S", "quadrupole_coupling_size_MHz": 8.48, "highest_NQR_line_MHz": 4.45}}}, "structure": {"cell": {"a": 7.264, "c": 20.811}, "sites": [["Ag", "18f", 0.0117, 0.3076, 0.1267], ["Bi", "6c", 0, 0, 0.3329], ["S", "18f", 0.0093, 0.3648, 0.9223]], "relaxed_in": "r²SCAN", "starting_structure": "a calculated one from the Alexandria database"}, "ground_state": {"method": "r²SCAN", "program": "dft", "energy_above_hull_meV_per_atom": 58, "magnetic_order": "none"}, "notes_on_the_results": {"notes": ["By Löwdin's projections, Bi's p orbital along the axis of Vzz holds 0.73 electrons, and the two across it 0.71 each on average. These counts move charge from anions to cations, so they compare only between sites with like neighbours, and to about 0.03 electron. In our tests an imbalance of under 0.2 electron followed the gradient poorly.", "Where the asymmetry is near 1, Vzz's sign and axis say little.", "The remaining notes are on the crystal's structure and ground state.", "Started from a learned potential's guess instead, DFT relaxes the crystal into another form, with space group R-3 and 22.39 Å³ per atom, which is 13 meV per atom lower.", "Another structure of this formula, one built by analogy with a form of Ag₃SbS₃, in space group P2_1/c, lies 53 meV per atom below the crystal."]}, "run_times": {"this_property": ["r²SCAN single point with electric field gradients (14 atoms, 5×5×5 k-mesh, 800 eV cutoff): 66 s on 4 vCPUs (Intel Xeon).", "r²SCAN single point (14 atoms, 5×5×5 k-mesh): 31 s on 4 vCPUs (Intel Xeon).", "Together these used 6.5 vCPU-minutes."]}}